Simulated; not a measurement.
{"formula": "Ti10AlSb5", "space_group": "I422", "property": "Mössbauer parameters", "of": {"nucleus": "121Sb"}, "method": {"name": "r²SCAN", "program": "dft", "known_error": "In our tests its isomer shifts missed 16 measured ones by 0.5 mm/s on average, and its quadrupole couplings missed 83 measured ones of various elements, three of them Sb's, by 10% in the median."}, "notes": ["The parameters are for atoms at rest. Velocities are for the γ ray of 37.13 keV. The coupling is eQVzz, for the ground level's tabulated quadrupole moment Q of −543 mb (Stone, IAEA, INDC(NDS)-0833, 2021). A site's number counts its element's sites in the structure's order.", "The hyperfine field rests on the calculated magnetic order, leaves out its orbital and dipolar parts, and isn't given as a value. At Sb in Pd₂MnSb it was 15% too large (Phys. Rev. C 13, OSTI 7362589).", "The isomer shift is against InSb, from the density at the nucleus by a straight line that is fitted to the measured shifts of 16 sites. In our tests that line put InSb itself at +0.47 mm/s, and not at zero. How well it ranks similar crystals hasn't been tested.", "Spin–orbit coupling is left out, which can move the gradients at and beside Sb. In our tests it moved some heavy elements' by next to nothing, and Bi's in Bi₂Se₃ by over half.", "The gradients are those of the magnetic state, whose order, uneven filling of the orbitals or slight distortion can give a site a gradient or an asymmetry that the structure's symmetry forbids."], "caution": "The crystal's structure or ground state is in some doubt; see the notes after the results.", "structure": {"cell": {"a": 10.484, "c": 5.283}, "sites": [["Ti", "4c", 0, 0.5, 0], ["Ti", "16k", 0.0762, 0.2226, 0.2403], ["Al", "2a", 0, 0, 0], ["Sb", "2b", 0, 0, 0.5], ["Sb", "8j", 0.1634, 0.6634, 0.25]], "relaxed_in": "r²SCAN", "starting_structure": "a guess, made by putting other elements into another crystal's structure, and relaxing or resizing it with learned potentials"}, "values": {"sites": {"Sb1": {"isomer_shift_mm_per_s": 2.49, "quadrupole_coupling_mm_per_s": -2.51, "Vzz_1e21_V_per_m2": 5.74, "asymmetry": 0, "Vzz_axis": "along c (towards a neighbouring Al)", "contact_hyperfine_field_T": null}, "Sb2": {"isomer_shift_mm_per_s": 2.29, "quadrupole_coupling_mm_per_s": -5.72, "Vzz_1e21_V_per_m2": 13.0, "asymmetry": 0.67, "Vzz_axis": "at 62° to its shortest bond (to Ti)", "contact_hyperfine_field_T": null}}, "mean_isomer_shift_mm_per_s": 2.33}, "ground_state": {"method": "r²SCAN", "program": "dft", "energy_above_hull_meV_per_atom": 0, "magnetic_order": "ferromagnetic", "kind_of_order_is_decided_in_this_method": false}, "notes_on_the_results": {"notes": ["At Sb1 the calculation gives a contact hyperfine field of −5.4 T, counted as positive along the crystal's net spin moment.", "At Sb2 the calculation gives a contact hyperfine field of −1.0 T, counted as positive along the crystal's net spin moment.", "By Löwdin's projections, Sb1's valence shell holds 1.42 s and 3.80 p electrons, of which the p orbital along the axis of Vzz holds 1.13 electrons, and the two across it 1.33 each on average; Sb2's valence shell holds 1.51 s and 3.86 p electrons, of which the p orbital along the axis of Vzz holds 1.25 electrons, and the two across it 1.31 each on average. These counts move charge from anions to cations, so they compare only between sites with like neighbours, and to about 0.03 electron. In our tests an imbalance of under 0.2 electron followed the gradient poorly. In a few test crystals an s electron was worth about −19 mm/s of shift, and a p electron +1.", "The remaining notes are on the crystal's structure and ground state.", "The magnetic order is undecided, since the lowest states are too close to rank with confidence. DFT often gives a metal weak moments that the real one lacks, so this one's may not be real."]}, "run_times": {"this_property": ["r²SCAN single point with electric field gradients, 2 runs (16 atoms, spin-polarised): 79 s (320 k-points) and 2.6 min (648 k-points) on 16 vCPUs (AMD EPYC).", "r²SCAN single point (16 atoms, 320 k-points, spin-polarised): 1.7 min on 16 vCPUs (AMD EPYC).", "Together these used 91 vCPU-minutes."]}}